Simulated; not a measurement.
{"step": "CHCHCHCHCH* → CHCHCH* + C2H2*", "face": "CoSi₂(110)", "about": "Part of a network of reactions for the thermal atomic layer deposition of CoSi2 on itself. The slab was cut from the crystal at rev-vdW-DF2's lattice (a = 5.349 Å), and is 7.6 Å thick, with its lowest 60% of atoms held and Co and Si outermost. In rev-vdW-DF2 its surface energy is 16% above that of the lowest face that was tried, (111), at chemical potentials midway between those of the film's equilibria with its two neighbouring solids. In rev-vdW-DF2's tests of this slab with Cl, CO and an adatom, a finer k-mesh than the energies' moved an energy of adsorption by up to 0.03 eV (1.8%), a wider cell (where the site was the same) by 0.02 eV (1.3%), and more held layers by 0.03 eV (1.8%), where the percentages are of those energies' mean size.", "method": "Plane-wave PAW DFT in our DFT code. rev-vdW-DF2 made the structures and vibrations, from starts that learned potentials proposed, and r²SCAN+rVV10, optB88-vdW and RPBE are single points on those structures. optB88-vdW is close kin to rev-vdW-DF2, so their agreement shows little, and RPBE has no dispersion, so it binds large fragments too weakly. A star marks what is adsorbed. Each fragment is alone in its cell on a clean face, where a film that grows is crowded and rough. Energies are electronic, with no zero-point energy unless they say so. The slab is Co30Si60, with its lowest 54 atoms held, in a cell of 1.21 nm² by 25 Å, with a dipole correction. Its k-mesh is 2×2 shifted for structures and 3×3 shifted for energies, which are extrapolated from a Gaussian smearing of 0.2 eV. Each energy had a search for lower electronic states. rev-vdW-DF2's also tested for a magnet, and the other methods have spin only where it found one. Wavenumbers are with the slab held still, so by the reduced mass the stretch of a bond to one of its atoms is too low, by up to about half where that atom is much the lighter. Reactants and products are each at their lowest found, and apart, from runs that aren't among those timed here. Atoms count as bonded within 1.22 times the sum of their covalent radii plus 0.1 Å, and hollows of different stacking aren't told apart.", "search": "The learned potential PET-MAD began 18 scans and 40 guesses with the bonds half made, and refined the lowest, which it also tried at 24 other places. Another learned potential climbed from 32 copies of the lowest tops. DFT tried 2 of the lowest paths, and a lower one may exist. Moves between sites and conformers are taken to be faster than the step. One calculator jumped between all these structures, which is the likely cause of any warning on its trajectory's energy.", "known_errors": ["Against 15 barriers of small molecules on Ru, Rh, Ir and NiAl, derived from measurements (three are those of functionals that match molecular beams, one of them RPBE), the mean absolute error was 0.41 eV (46% of the mean size) in rev-vdW-DF2, 0.50 (55%) in r²SCAN+rVV10, 0.35 (39%) in optB88-vdW and 0.16 (18%) in RPBE. On average rev-vdW-DF2 put the 7 from the gas 0.56 eV (77%) too low, the 5 splittings on the surface 0.29 eV (31%) too low and the 3 recombinations 0.28 eV (22%) too high. In rev-vdW-DF2, 29 differences between them of over 0.2 eV (0.87 on average) were 58% off, and 86% had the right sign. So rev-vdW-DF2 missed our pass mark (0.2 eV and 25%, with differences under 50% off and 85% right in sign). RPBE met it. Trends between faces are barely tested. No measured case had a halogen, a precursor or a large ligand, or was on Mo or a silicide.", "A random 162 steps were searched again on PET-MAD alone, about three times as hard and from another seed. In rev-vdW-DF2 its top was over 0.1 eV lower (about 14% of a typical barrier) in 24, and that much higher in 11. Only 10 of the lower ones were converged saddles that lead to the products, and those were at most 0.5 eV lower.", "As a test of the program alone, VASP made r²SCAN+rVV10 single points on the same structures for 1099 steps of smaller fragments without spin. Its barriers differed from our DFT code's by a mean 0.004 eV (0.6% of their mean size), and by at most 0.03."], "outcome": "The top is a saddle that was converged on DFT's forces, with a negative curvature along its mode. DFT relaxations from its two sides gave the structures before and after it. Those could stop at 0.05 eV/Å, so either may be a shelf and no true minimum.", "top_above_the_reactants_eV": {"rev-vdW-DF2": 0.89, "r²SCAN+rVV10": 0.75, "optB88-vdW": 0.95, "RPBE": 0.97, "range": "0.22 eV, 25% of their mean size (0.20 eV without RPBE)"}, "reaction_energy_eV": {"rev-vdW-DF2": -0.95, "r²SCAN+rVV10": -1.28, "optB88-vdW": -0.9, "RPBE": -0.88, "range": "0.40 eV, 40% of their mean size (0.38 eV without RPBE)", "signs": "agree"}, "rates": {"about": "By transition-state theory, at kT/h over the highest in free energy of the top and the two sides, with no tunnelling, diffusion or count of equivalent paths. Where two fragments meet, a constant is per site, and is to be multiplied by both coverages. The adsorbate's atoms vibrate harmonically on a rigid slab, with imaginary modes and those under 50 cm⁻¹ raised to that, which understates the entropy of what is loosely bound.", "°C": [200, 300, 400], "forward": {"rev-vdW-DF2_zero_point_change_to_the_top_eV": -0.09, "rev-vdW-DF2_prefactor_over_the_top_at_300_°C_per_s": "2.8e+12", "log10_rate_constant_per_s": {"rev-vdW-DF2": [3.8, 5.4, 6.5], "r²SCAN+rVV10": [5.3, 6.6, 7.5], "optB88-vdW": [3.2, 4.9, 6.0], "RPBE": [3.0, 4.7, 5.9], "range": [2.3, 1.9, 1.6], "range_without_RPBE": [2.1, 1.7, 1.5]}}, "backward": {"rev-vdW-DF2_zero_point_change_to_the_top_eV": -0.06, "rev-vdW-DF2_prefactor_over_the_top_at_300_°C_per_s": "1.1e+13", "log10_rate_constant_per_s": {"rev-vdW-DF2": [-6.0, -2.6, -0.2], "r²SCAN+rVV10": [-7.9, -4.2, -1.6], "optB88-vdW": [-6.0, -2.7, -0.3], "RPBE": [-6.0, -2.7, -0.3], "range": [1.9, 1.6, 1.4], "range_without_RPBE": [1.9, 1.6, 1.4]}}}, "in_rev-vdW-DF2": {"apart": {"CHCHCHCHCH*": "C to 1 Co and 1 Si (×2); C to 1 Co", "C2H2*": "C to 1 Co and 1 Si (×2)", "CHCHCH*": "C to 1 Co and 1 Si (×2); C to 1 Co"}, "along_the_path": {"before": {"eV_against_the_top_on_the_structures_mesh": -0.67, "parting_C3–C5_Å": 1.51, "bonded": "C to 1 Co and 1 Si (×2); C to 1 Si; C to 1 Co (×2)"}, "top": {"eV_against_the_top_on_the_structures_mesh": 0.0, "parting_C3–C5_Å": 1.91, "bonded": "C to 1 Si (×2); C to 1 Co and 1 Si (×2); C to 1 Co"}, "after": {"eV_against_the_top_on_the_structures_mesh": -1.01, "parting_C3–C5_Å": 3.48, "bonded": "C to 1 Co and 1 Si (×4); C to 1 Co"}}, "at_the_top": {"bonds_to_the_slab_Å": {"C1–Si(s)": [1.85], "C3–Si(s)": [1.93], "C5–Si(s)": [1.99], "C5–Co(s)": [2.1], "C7–Co(s)": [2.08], "C9–Si(s)": [1.86], "C9–Co(s)": [2.12]}, "own_bonds_Å": {"C1–C3": 1.46, "C3–C5": 1.91, "C5–C7": 1.44, "C7–C9": 1.42}, "bader_charge_e": -2.54, "bader_charges_e": {"C1": -0.83, "C3": -0.57, "C5": -0.54, "C7": -0.08, "C9": -0.81}, "work_function_eV": {"clean": 5.09, "with_it": 4.45}, "d_band_centre_of_the_bonded_atoms_when_clean_eV": -1.17, "largest_move_of_a_slab_atom_Å": 0.25, "wavenumbers_cm-1": "289i 173 215 271 330 381 437 450 490 557 592 632 717 800 838 894 932 997 1022 1042 1105 1177 1192 1274 1368 3008 3024 3029 3040 3069", "structure_Å": "C1 0.00 0.00 1.33; H2 -0.53 -0.02 2.29; C3 1.38 0.49 1.35; H4 1.72 1.10 2.20; C5 2.54 -1.01 1.52; H6 1.86 -1.77 1.89; C7 3.83 -0.90 2.14; H8 4.04 -1.50 3.03; C9 4.88 -0.16 1.54; H10 5.88 -0.25 1.99; Si(s) -0.38 -1.17 -0.05; Si(s) 2.29 -0.10 -0.24; Co(s) 4.07 -1.56 0.18; Si(s) 4.60 0.87 0.01"}}, "run_times": ["a search for a fragment's poses with the learned potential PET-MAD (100 atoms): 2,064 s on 16 vCPUs (Intel Xeon).", "a search for a step's saddles with the learned potential PET-MAD (100 atoms): 2,060 s on 16 vCPUs (Intel Xeon).", "rev-vdW-DF2 search for a saddle and its ends in our DFT code, with the learned potential PET-MAD choosing the steps (100 atoms): 2,530 s on 16 vCPUs (Intel Xeon).", "rev-vdW-DF2 relaxation of a slab in our DFT code (90 atoms): 25 s on 16 vCPUs (AMD EPYC).", "rev-vdW-DF2 single point on a slab in our DFT code, with a search for lower electronic states, 3 runs (90 to 100 atoms): 59 to 470 s each on 16 vCPUs (AMD EPYC, Intel Xeon).", "r²SCAN+rVV10 single point on a slab in our DFT code, with a search for lower electronic states, 2 runs (90 to 100 atoms): 132 to 288 s each on 16 vCPUs (AMD EPYC, Intel Xeon).", "optB88-vdW single point on a slab in our DFT code, with a search for lower electronic states, 2 runs (90 to 100 atoms): 50 to 154 s each on 16 vCPUs (Intel Xeon).", "RPBE single point on a slab in our DFT code, with a search for lower electronic states, 2 runs (90 to 100 atoms): 38 to 96 s each on 16 vCPUs (AMD EPYC, Intel Xeon).", "searches for saddles and their ends with a learned potential, and not DFT (100 atoms): 24 s on one shared H100.", "rev-vdW-DF2 force constants of an adsorbate by finite differences in our DFT code, 2 runs (100 atoms): 432 to 669 s each on 16 vCPUs (AMD EPYC)."]}